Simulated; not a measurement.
{"formula": "AgAsS2", "space_group": "R-3", "property": "spin–orbit splittings at the band edges", "method": {"name": "r²SCAN with spin–orbit coupling", "program": "dft", "known_error": "In our tests on 11 semiconductors with no atom heavier than tellurium, r²SCAN's split-off energies were typically 5% under the measured ones (in Carrier and Wei, arXiv:cond-mat/0403409), while its gaps are usually too narrow, and its spin splittings have had only one test against measurement (Sakano et al., arXiv:1205.3005)."}, "notes": ["The bands, and so the gap, were made self-consistent with spin–orbit coupling, with no atom moved.", "The crystal has an inversion, which with time reversal keeps every level twofold, so no band's spins are split.", "Coordinates of k are in the reciprocal axes of the conventional cell.", "The remaining notes are on the crystal's structure and ground state.", "r²SCAN puts Cu's and Ag's filled d levels too high, so such a compound's gap is typically 0.6 to 1.1 eV too narrow, and can close."], "structure": {"cell": {"a": 13.924, "c": 9.473}, "sites": [["Ag", "18f", -0.0013, 0.4144, 0.1805], ["As", "18f", 0.0443, 0.8801, 0.7995], ["S", "18f", 0.0244, 0.5839, 0.329], ["S", "18f", 0.0424, 0.8811, 0.3161]], "relaxed_in": "r²SCAN", "starting_structure": "a measured one from the Crystallography Open Database"}, "values": {"r²SCAN_gap_without_the_coupling_eV": 1.71, "r²SCAN_gap_with_the_coupling_eV": 1.7, "valence_top_at": "near k = (0.96, −0.79, 0.19)", "conduction_bottom_at": "zone-boundary point k = (0.5, 0, 0.5)", "valence_spin_splitting_meV": 0, "valence_spin_splitting_coefficient_α_eV_Å": 0, "conduction_spin_splitting_meV": 0, "conduction_spin_splitting_coefficient_α_eV_Å": 0}, "measured": ["Measured on AgAsS2 (phase not stated): band gap 2.08 eV (295 K, indirect, polarization perpendicular to crystal axis, indirect absorption edge).", "Measured on AgAsS2 (C2/c): band gap 1.95 eV (powder, diffuse reflectance absorption edge)."], "ground_state": {"method": "r²SCAN", "program": "dft", "energy_above_hull_meV_per_atom": 0, "magnetic_order": "none"}, "notes_on_the_results": {"notes": ["Without the coupling, neither edge is a threefold level that lies clear of the other bands, so no split-off energy is given."]}, "run_times": {"this_property": ["r²SCAN+SOC single point with band energies (24 atoms, 3×3×3 k-mesh, with a search for the band edges over many further k-points): 27 s on 16 vCPUs (AMD EPYC)."]}}